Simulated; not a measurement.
{"formula": "BaSrCa2In4", "space_group": "R-3m", "property": "optical response and colour of a metal", "method": {"name": "r²SCAN", "program": "dft", "known_error": "In our tests on 21 metals, its reflectance near 633 nm missed the measured one by 4 percentage points in the median, but by 19 to 28 in copper, TiN and AuAl₂, and in an earlier test by 38 in VN."}, "notes": ["The spectrum is that of independent particles, without local fields or spin–orbit coupling. The free electrons' damping isn't calculated, but taken as 0.1 eV. The transitions between bands are smeared by 0.1 eV, and their lifetimes, which would smooth peaks and dips, are left out.", "A reflectance is a flat surface's at normal incidence, and the colour is that of its mirror reflection in daylight. They and ε are means over polarisations. The film is free-standing and has that mean ε, and the sunlight is AM1.5G. The sphere is far smaller than the wavelength, and a value for a range is a mean over photon energy. The dip is the lowest clear local minimum from 390 to 750 nm, and its place is only rough.", "The lowest plasmon is taken as the first energy at which ε₁ rises through zero with an ε₂ under 2, or under 5 if that zero is sharp. The strongest peak of energy loss can lie far higher. Over 8 eV ε₁ often grazes zero, so the plasmon can be many eV wide, and another zero could have counted. Its energy hasn't been tested against measurement."], "structure": {"cell": {"a": 5.671, "c": 27.746}, "sites": [["Ba", "3a", 0, 0, 0], ["Sr", "3b", 0, 0, 0.5], ["Ca", "6c", 0, 0, 0.2495], ["In", "6c", 0, 0, 0.1266], ["In", "6c", 0, 0, 0.3775]], "relaxed_in": "r²SCAN", "starting_structure": "a calculated one from the Alexandria database"}, "values": {"unscreened_plasma_energy_of_free_electrons_eV": 4.45, "polarisation_of_plasmon_and_onset": "none, as they are those of the mean ε", "lowest_plasmon_eV": 9.92, "interband_onset_eV": null, "reflectance_percent": {"450 nm": 62, "550 nm": 59, "633 nm": 65, "650 nm": 66}, "permittivity_at_633_nm": {"ε1": -9.3, "ε2": 12}, "dip_in_reflectance": {"wavelength_nm": 520, "reflectance_percent": 57}, "interband_ε2": {"0.5 eV": 60, "0.75 eV": 23, "1 eV": 16, "1.25 eV": 18, "1.5 eV": 18, "2 eV": 11, "3 eV": 5.8, "5 eV": 4.4}, "plasmonic_quality_−ε1/ε2_at_633_nm": 0.75, "colour_CIELAB": {"L*": 82, "a*": 5, "b*": -1, "C*": 5}, "sunlight_absorbed_by_an_opaque_piece_percent": 34, "daylight_through_a_10_nm_film_percent": 35, "width_of_hyperbolic_range_eV": 0.0, "absorption_of_a_small_sphere_in_water_um2_per_um3": {"400 to 700 nm": 26, "700 to 1350 nm": 6.5}, "mean_interband_ε2_from_800_to_2500_nm": 22}, "ground_state": {"method": "r²SCAN", "program": "dft", "energy_above_hull_meV_per_atom": 52, "magnetic_order": "none"}, "notes_on_the_results": {"notes": ["The free electrons' plasma energy is 4.45 eV (4.4 across c and 4.5 along c). With the transitions between bands, the lowest plasmon lies at 9.92 eV, where the mean ε₁ rises through zero and ε₂, with the free electrons' part, is 0.34.", "Up to 8 eV, the mean ε₂ of the transitions between bands has a local peak of 5.4 at 4.8 eV. It is already over 1 at 0.3 eV, the lowest energy that is looked at, so no onset is given. A clear window, in which it stays under 1 just above the plasmon, is looked for only where the plasmon lies under 5 eV.", "Between 0.5 and 5 eV, a small sphere of it in water absorbs with its most prominent peak at 3.62 eV, where its cross-section for each volume is 94 μm² per μm³ and ε is −2.6 + 3.8i. By 5 eV that cross-section has risen further, to 115. The sphere's plasmon needs ε₁ near −3.5 and a small ε₂."]}, "run_times": {"this_property": ["r²SCAN single point with independent-particle optics (8 atoms, 256 k-points, 137 bands, k·p interpolation between the k-points): 89 s on 4 vCPUs (AMD EPYC)."]}}